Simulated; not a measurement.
{"formula": "Ca5Pd6Sn", "space_group": "Immm", "property": "plasma frequency and Fermi velocity", "method": {"name": "r²SCAN", "program": "The DFT code and BoltzTraP2 26.3.1", "known_error": "In our tests on 28 metals, its plasma frequencies missed the measured ones by 13% in the median and were mostly too high, most of all in the magnets Fe and FeSn, at 1.7 and 2.6 times the measured."}, "notes": ["BoltzTraP2 interpolated the bands from 980 irreducible k-points. The sums over the Fermi surface are at 300 K, without spin–orbit coupling. The plasma frequency is Drude's, unscreened. All electrons are taken to have one mean free path λ, which isn't calculated. Correlations that make electrons heavier are left out."], "structure": {"cell": {"a": 4.923, "b": 6.874, "c": 14.708}, "sites": [["Ca", "2a", 0, 0, 0], ["Ca", "4i", 0, 0, 0.3321], ["Ca", "4j", 0.5, 0, 0.1663], ["Pd", "4h", 0, 0.2257, 0.5], ["Pd", "8l", 0, 0.2651, 0.1562], ["Sn", "2d", 0.5, 0, 0.5]], "relaxed_in": "r²SCAN", "starting_structure": "a calculated one from the Alexandria database"}, "values": {"plasma_frequency_eV": 3.7, "rms_fermi_velocity_1e5_m_per_s": 5.42, "resistivity_times_mean_free_path_1e-16_ohm_m2": 21.3, "lowest_plasma_frequency_eV": 3.26, "highest_plasma_frequency_eV": 3.97, "resistivity_times_mean_free_path_along_best_axis_1e-16_ohm_m2": 18.3, "resistivity_times_mean_free_path_along_worst_axis_1e-16_ohm_m2": 27.4}, "ground_state": {"method": "r²SCAN", "program": "dft", "energy_above_hull_meV_per_atom": 85, "magnetic_order": "none"}, "notes_on_the_results": {"notes": ["The plasma frequency is 3.97 eV along a, 3.82 along c and 3.26 along b, with a root mean square of 3.70. On their own k-mesh, these sums have 0.37 states per eV and atom at the Fermi level.", "The resistivity times λ is 18.3 × 10⁻¹⁶ Ω m² along a, 20.2 along c and 27.4 along b, with a harmonic mean of 21.3."]}, "run_times": {"this_property": ["r²SCAN single point with band energies, 7 runs (12 atoms, 200 k-points): from 10 s (bands at 65 k-points) to 43 s (bands at 980 k-points) on 16 vCPUs, summing to 3.4 min.", "BoltzTraP2, band interpolation and Boltzmann transport, 4 runs (12 atoms, 7 bands): from 5 s (65 irreducible k-points) to 8 s (408 irreducible k-points) on 4 vCPUs (AMD EPYC), summing to 24 s.", "Together these used 55 vCPU-minutes."]}}